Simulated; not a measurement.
{"formula": "Y5Pt2In", "space_group": "I4/mcm", "property": "magnetic moments under pressure", "method": {"name": "r²SCAN, from cells of slightly less and more volume with the shape and atoms relaxed, at 0 K", "program": "dft", "known_error": "In our tests of r²SCAN on three strongly magnetic metals, the net moment's fall with pressure was within 12% of the measured one in two of them, but three times too small in YFe₂, and in 29 crystals whose d ln m/d ln V was 1 or more, another meta-GGA found no magnetic order in half, and typically differed by a factor of two in the rest."}, "notes": ["The values leave out spin–orbit coupling."], "caution": "Some of these results are doubtful; see the notes after them.", "values": {"log_moment_slope_with_log_volume": null, "hydrostatic_bulk_modulus_GPa": 65.0}, "structure": {"cell": {"a": 7.854, "c": 13.515}, "sites": [["Y", "4c", 0, 0, 0], ["Y", "16l", 0.1597, 0.6597, 0.1367], ["Pt", "8h", 0.3637, 0.8637, 0], ["In", "4a", 0, 0, 0.25]], "relaxed_in": "r²SCAN", "starting_structure": "a calculated one from the Alexandria database"}, "ground_state": {"method": "r²SCAN", "program": "dft", "energy_above_hull_meV_per_atom": 4, "magnetic_order": "ferromagnetic"}, "notes_on_the_results": {"notes": ["With 2% less and more volume (steps of 0.02 in ln V), and the shape and atoms relaxed, in the same magnetic order, the pressure changes by +1.36 and −1.24 GPa, which is a bulk modulus of 65.0 GPa. Each 1% of volume changes a by 0.29% and c by 0.43%.", "The integral of the spin density's size, which is 0.10 μB per atom, changes by −0.99% when squeezed and by +1.81% when stretched. Those make no single slope, as where the spin state changes. The squeezed side alone gives a d ln m/d ln V of 0.49 and the stretched side 0.91, and neither counts as a result.", "The remaining notes are on the crystal's structure and ground state.", "DFT often gives a metal weak moments that the real one lacks, so this one's may not be real."]}, "run_times": {"this_property": ["r²SCAN relaxation in a fixed cell, 5 runs (16 atoms, 245 k-points, spin-polarised): from 29 s (2 steps) to 72 s (4 steps) on 16 vCPUs, summing to 4.1 min."]}}